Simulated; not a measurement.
{"formula": "GdYO2", "space_group": "R-3m", "property": "orbital make-up of the electronic states", "method": {"name": "r²SCAN, with Löwdin's projections of the states", "program": "our DFT code", "known_error": "In our tests on 61 crystals, our DFT code and VASP agreed within 0.05 eV on a centre and 1 point on a share nine times in ten, but another choice of orbitals often changes a share by 10 to 60% of itself, and typically moves a centre by 0.1 eV, or by 0.3 for an early metal's d and 0.7 for a metal's p."}, "notes": ["Our DFT code projects the states on free atoms' orbitals, made orthogonal by Löwdin's method, and our own script averages over energy, so counts and shares are approximate.", "A shell's centre is the mean energy of the middle 80% of its filled states, over all its element's atoms, and its marks are the means around their 10% and 90% points. Its count includes its share of the bonds, so a formally empty shell has one too.", "What a shell has below the lowest energy that is counted, as in the 2s bands of N, O and F, is left out, so its count can be short.", "r²SCAN puts Gd's filled 4f states about 3 eV too high, and its empty ones too low.", "Energies are from the Fermi level, and states are counted down to −12 eV. A shell may have gaps between its marks, so its centre is a mean and needn't be a level. Weight in a distant band can pull a mark far out, and the centre too.", "Densities of states are of both spins, and are converged to about 5%, except beside narrow peaks and in dips. Those at the Fermi level are averaged over about 0.1 eV, so beside a steep edge they take in its tail.", "The rest of the states lies in shells that aren't named, such as most elements' outer s, or in no orbital, as between the atoms. Most metals' empty p shells aren't projected on, so their neighbours' counts and shares take in part of that weight.", "The d shells of Gd and Y are wide enough to take in part of the neighbours' states, so their weight in the filled states and at the Fermi level can be too high.", "These states are calculated without spin–orbit coupling, which would split Gd 4f.", "The remaining notes are on the crystal's structure and ground state.", "A non-collinear magnetic order, of which none was calculated, may be lower.", "Without a U, r²SCAN can turn an insulating oxide or halide with moments into a metal.", "r²SCAN can choose the wrong magnetic order in a metal."], "caution": "The crystal's structure or ground state is in some doubt; see the notes after the results.", "structure": {"cell": {"a": 3.586, "c": 19.66}, "sites": [["Gd", "3a", 0, 0, 0], ["Y", "3b", 0, 0, 0.5], ["O", "6c", 0, 0, 0.1136]], "relaxed_in": "r²SCAN", "starting_structure": "a calculated one from the Alexandria database"}, "values": {"filled_shells": {"Gd 5d": {"electrons_per_atom": 1.8, "centre_eV": -2.28, "lower_mark_eV": -5.8, "upper_mark_eV": -0.3}, "Gd 4f": {"electrons_per_atom": 7.0, "centre_eV": -5.41, "lower_mark_eV": -5.7, "upper_mark_eV": -5.0}, "Y 4d": {"electrons_per_atom": 1.2, "centre_eV": -5.45, "lower_mark_eV": -6.4, "upper_mark_eV": -2.9}, "O 2p": {"electrons_per_atom": 4.9, "centre_eV": -5.12, "lower_mark_eV": -6.2, "upper_mark_eV": -4.0}}, "states_at_the_fermi_level_per_eV_per_atom": 0.21, "mean_states_per_eV_per_atom_in_ranges_from_the_fermi_level": {"−1.5 to 0 eV": 0.24, "−0.3 to 0 eV": 0.17, "0 to 0.3 eV": 0.2, "0 to 1.5 eV": 0.54}, "shares_at_the_fermi_level_percent": {"Gd 5d": 76, "Y 4d": 8, "Gd 4f": 5, "O 2p": 3, "the rest": 9}, "states_at_the_fermi_level_per_eV_per_atom_of_its_element": {"Gd 5d": 0.65, "Gd 4f": 0.043, "Y 4d": 0.065, "O 2p": 0.011}}, "ground_state": {"method": "r²SCAN", "program": "our DFT code", "energy_above_hull_meV_per_atom": 103, "magnetic_order": "antiferromagnetic"}, "notes_on_the_results": {"notes": ["Within 1.5 eV of the Fermi level the density of states, per eV and atom and averaged over about 0.1 eV, is highest (1.66) at the upper end of that range. Within 1.5 eV of the Fermi level it is lowest (0.15) at −0.30 eV.", "The remaining notes are on the crystal's structure and ground state.", "In its magnetic order, a distortion strains the crystal by up to 0.3%, which is averaged out in the structure that is given."]}, "run_times": {"this_property": ["Our DFT code, r²SCAN single point with density of states (8 atoms, 600 k-points, 3,971-point k-mesh for the density of states, spin-polarised): 3.1 min on 16 vCPUs (AMD EPYC)."]}}